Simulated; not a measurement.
{"material": "amorphous SiO₂/largely crystalline HfO₂ with an oxide layer of 75% Po and 25% Lu", "family": "dipole layers between amorphous silica and largely crystalline hafnia", "design": {"dopant": "Lu", "codopant": "Po", "share": 75}, "added_cations_1e14_per_cm2": {"Lu": 1.81, "Po": 5.44}, "method": "Learned potentials made this structure. NEP89 quenched the two films, and PET-MAD relaxed them, and then, with every mass set to 25 u, melted the middle of the stack at 5000 K, held it at 3200 K for 4.5 ps, cooled it to 1400 K in 9 ps and then to 100 K, and relaxed it. r²SCAN at 500 eV (PAW, Γ point, dipole correction) then relaxed it for up to 12 steps, towards 0.12 eV/Å. Atoms tagged 0 stayed where the potentials put them, and those tagged 2 moved as one body. The undoped stacks' and crystalline oxides' values were calculated beforehand in the DFT code, with the same PAW files. A threshold shift is the vacuum step of a blank, which is the same stack with a layer of HfO₂, less this stack's.", "check_against_measurements": "This method missed its check: for six elements, differences between mean shifts were 0.32 V off, where 0.25 was allowed and predicting no change gives 0.44. That supports a large change's direction, and not its size. The other quantities are unchecked. No measured shift was compared for Lu. No measured shift was compared for Po.", "limits": "There is no silicon channel, gate metal or fixed charge, and the layer was put at the interface by hand. The potentials have no explicit long-range electrostatics. PET-MAD's energies favour large dipoles more than r²SCAN's do, so it probably exaggerates differences between layers. The slab's free faces can set its gap. The melt's height is fixed by an assumed volume for each oxide, which the added thickness mostly repeats.", "note": "This is one small glass. Its step scatters from glass to glass by 0.6 to 1.2 V, depending on the layer, so only the mean of many is a prediction. A state's shares are as the DFT code divides it among the atoms, and another division would give other shares.", "zero_of_the_shifts": "The blank only adds HfO₂ to HfO₂, which should shift nothing, yet its vacuum step lies 0.26 ± 0.05 V from that of the stack with no layer, for an unknown cause. So the zero of these shifts is unsure by about that much, and those from the blank were mostly more negative than the measured ones.", "threshold_shift_of_all_cells_V": {"mean": -0.796, "standard_error": 0.071, "cells": 125, "mean_from_the_stack_with_no_layer": -0.527}, "r2SCAN": {"vacuum_step_hafnia_less_silica_eV": -1.426, "slab_gap_eV": 3.132, "highest_filled_state_shares": {"O": 0.84, "Si": 0.02, "Hf": 0.0, "Po": 0.1, "Lu": 0.04}, "lowest_empty_state_shares": {"O": 0.48, "Si": 0.02, "Hf": 0.04, "Po": 0.46, "Lu": 0.01}, "threshold_shift_V": 0.087, "largest_force_left_eV_per_angstrom": 0.19, "dopants": {"Lu": {"effective_coordination_number": 5.21, "oxygen_bond_angstrom": 2.199, "share_of_its_oxygens_on_Si": 0.27, "share_of_its_oxygens_on_Hf": 0.64}, "Po": {"effective_coordination_number": 3.91, "oxygen_bond_angstrom": 2.089, "share_of_its_oxygens_on_Si": 0.43, "share_of_its_oxygens_on_Hf": 0.43}}, "Si_O_Si_bridges": 41, "oxygens_on_one_Si": 14, "O_O_bonds": 0}, "structure_from_the_learned_potentials": {"cell_angstrom": [10.5, 10.5, 30.0], "elements": "O Si O O O O Si O O O Si O O O Si O O Si O Si O Si O O O Si O Si Si O Si Si O O O O Si O O O O O Si O O O O O Si Si Si Si O O O O O O O O Si O O Si Si Si O O Si O Si O Hf O O O Hf Hf Hf O O O Hf Hf O O O Hf Hf O O Hf O O O O Hf O O Hf Hf Hf O O O O O O Hf O Hf O O O O O Hf O Hf Hf O Hf O Hf O O O O O O Hf O Hf O O O O O Hf Hf O O O O O Po O O O O Po Lu O O O O Lu O O O O Po O Po Po O Po", "tags": "10101111011001011011101010001011110111000010000100101010010000010110110022222221112212211212111112211222112221112121212121212121221122121211121111111111111111111111111", "positions_angstrom": [[5.737, 3.566, 15.226], [9.276, 6.598, 8.987], [5.676, 0.158, 10.511], [2.996, 5.014, 5.27], [9.571, 1.188, 12.36], [0.473, 9.686, 11.485], [9.046, 4.311, 14.429], [2.866, 3.982, 10.234], [1.563, 6.036, 7.001], [9.197, 3.67, 11.196], [1.872, 10.045, 12.262], [9.256, 2.443, 7.555], [2.486, 1.594, 8.995], [8.928, 6.233, 10.551], [8.118, 1.306, 7.444], [8.324, 10.118, 10.702], [7.158, 4.866, 12.084], [5.619, 5.34, 8.541], [6.744, 0.35, 19.074], [4.27, 9.908, 10.561], [3.114, 6.376, 11.402], [3.418, 9.474, 7.524], [3.119, 0.154, 11.423], [8.483, 7.932, 8.469], [5.643, 8.829, 17.49], [4.455, 5.193, 5.973], [5.246, 6.572, 5.611], [1.819, 4.564, 6.338], [4.705, 2.283, 15.306], [4.248, 5.209, 7.631], [3.032, 3.882, 17.423], [1.74, 2.838, 9.796], [8.978, 9.265, 13.148], [3.781, 7.763, 18.959], [0.328, 7.123, 8.934], [7.25, 7.125, 13.181], [9.473, 10.16, 11.87], [6.647, 7.424, 19.375], [0.644, 3.569, 8.842], [4.739, 2.2, 7.687], [10.146, 8.079, 6.56], [4.772, 8.794, 6.949], [8.736, 5.146, 11.75], [6.522, 4.073, 8.022], [7.016, 1.912, 6.41], [3.622, 9.763, 9.127], [6.17, 6.789, 8.069], [7.268, 1.905, 11.459], [5.922, 2.996, 6.931], [5.887, 7.631, 6.696], [7.156, 0.733, 10.354], [8.675, 8.676, 7.043], [1.628, 0.639, 13.426], [8.685, 10.321, 7.092], [1.118, 2.2, 11.111], [0.257, 4.085, 6.235], [2.465, 3.141, 6.859], [9.605, 5.275, 13.171], [2.119, 8.528, 7.378], [7.323, 1.287, 8.858], [10.026, 3.853, 7.688], [3.101, 0.407, 6.791], [5.366, 3.873, 5.671], [3.884, 4.984, 10.999], [0.922, 7.451, 7.44], [8.627, 2.472, 12.132], [7.586, 8.71, 15.721], [9.201, 5.213, 8.088], [3.661, 7.611, 12.31], [5.181, 5.319, 10.07], [3.167, 1.871, 7.539], [7.318, 8.254, 6.206], [9.626, 2.365, 23.2], [8.271, 9.368, 24.661], [3.02, 5.864, 24.67], [8.27, 5.864, 24.662], [9.639, 5.863, 23.193], [6.969, 4.112, 24.299], [9.638, 9.366, 23.192], [1.549, 5.392, 19.894], [6.458, 2.373, 17.512], [1.558, 10.053, 19.65], [1.724, 7.614, 24.3], [6.976, 7.615, 24.292], [2.945, 8.065, 15.921], [8.212, 0.628, 22.71], [5.821, 2.367, 24.728], [0.213, 2.31, 19.091], [8.238, 7.812, 20.575], [2.962, 4.107, 22.719], [4.055, 9.398, 21.082], [1.716, 0.616, 24.307], [8.616, 0.911, 16.044], [8.773, 8.626, 18.62], [3.86, 5.856, 21.032], [3.99, 1.982, 13.898], [4.253, 7.181, 17.096], [0.568, 2.365, 24.73], [5.491, 4.112, 22.915], [5.455, 9.247, 19.559], [2.992, 4.036, 20.606], [4.386, 5.865, 23.198], [0.243, 4.112, 22.917], [5.831, 5.87, 24.72], [9.475, 0.681, 19.074], [9.522, 2.36, 21.01], [2.975, 7.617, 22.716], [5.49, 0.619, 22.916], [4.374, 2.366, 23.207], [1.747, 2.366, 20.347], [2.962, 0.613, 20.559], [3.908, 3.599, 18.816], [5.832, 9.363, 24.722], [7.836, 5.183, 15.039], [5.501, 7.616, 22.904], [7.016, 2.256, 20.791], [6.969, 0.618, 24.299], [4.319, 0.613, 19.134], [4.386, 9.366, 23.2], [0.09, 9.557, 18.372], [3.012, 2.368, 24.688], [7.437, 7.532, 17.437], [8.213, 4.106, 22.711], [8.229, 4.01, 20.528], [0.579, 5.868, 24.724], [0.717, 7.514, 18.747], [3.02, 9.368, 24.672], [4.222, 2.414, 21.092], [0.242, 0.619, 22.916], [2.961, 0.628, 22.721], [5.663, 2.321, 19.298], [9.58, 3.944, 18.939], [1.718, 4.112, 24.306], [8.263, 2.367, 24.679], [3.336, 5.428, 17.066], [0.253, 7.615, 22.907], [9.013, 5.911, 20.964], [8.226, 7.617, 22.706], [8.147, 0.528, 20.608], [0.178, 5.604, 18.08], [9.485, 9.362, 21.09], [0.578, 9.362, 24.723], [0.696, 1.205, 17.414], [3.508, 2.766, 16.37], [6.01, 6.209, 16.785], [10.399, 1.598, 15.512], [4.592, 8.512, 11.318], [8.463, 2.984, 13.658], [4.508, 7.174, 13.595], [4.429, 4.358, 12.389], [7.028, 8.946, 13.782], [7.196, 4.286, 16.966], [9.534, 3.587, 15.871], [0.642, 6.159, 16.22], [8.723, 6.004, 17.641], [1.43, 3.806, 17.831], [6.83, 0.331, 16.879], [6.742, 4.244, 19.25], [0.316, 9.181, 16.397], [5.355, 0.851, 15.608], [2.393, 8.564, 12.798], [2.284, 2.653, 12.954], [6.9, 9.342, 21.014], [2.334, 7.316, 20.372], [5.929, 5.328, 13.685], [0.979, 3.265, 14.338], [1.107, 7.8, 15.178]]}, "structure_after_r2SCAN": {"cell_angstrom": [10.5, 10.5, 30.0], "elements": "O Si O O O O Si O O O Si O O O Si O O Si O Si O Si O O O Si O Si Si O Si Si O O O O Si O O O O O Si O O O O O Si Si Si Si O O O O O O O O Si O O Si Si Si O O Si O Si O Hf O O O Hf Hf Hf O O O Hf Hf O O O Hf Hf O O Hf O O O O Hf O O Hf Hf Hf O O O O O O Hf O Hf O O O O O Hf O Hf Hf O Hf O Hf O O O O O O Hf O Hf O O O O O Hf Hf O O O O O Po O O O O Po Lu O O O O Lu O O O O Po O Po Po O Po", "tags": "10101111011001011011101010001011110111000010000100101010010000010110110022222221112212211212111112211222112221112121212121212121221122121211121111111111111111111111111", "positions_angstrom": [[5.295, 3.997, 15.478], [9.276, 6.598, 8.987], [5.581, 0.203, 10.557], [2.996, 5.014, 5.27], [9.336, 1.377, 12.514], [0.308, 9.897, 11.45], [8.732, 4.516, 14.489], [2.835, 3.914, 10.289], [1.563, 6.036, 7.001], [8.981, 3.848, 11.301], [1.735, 10.106, 12.224], [9.256, 2.443, 7.555], [2.486, 1.594, 8.995], [8.929, 6.335, 10.559], [8.118, 1.306, 7.444], [8.177, 10.233, 10.866], [6.99, 5.422, 12.107], [5.619, 5.34, 8.541], [6.289, 0.735, 19.225], [4.186, 9.921, 10.596], [2.984, 6.389, 11.252], [3.418, 9.474, 7.524], [3.017, 0.197, 11.421], [8.483, 7.932, 8.469], [5.267, 9.228, 17.611], [4.455, 5.193, 5.973], [5.246, 6.572, 5.611], [1.819, 4.564, 6.338], [4.297, 2.691, 15.541], [4.248, 5.209, 7.631], [2.599, 4.3, 17.596], [1.706, 2.807, 9.794], [8.993, 9.419, 13.303], [3.345, 8.168, 19.069], [0.328, 7.123, 8.934], [6.749, 7.653, 13.569], [9.36, 10.344, 11.982], [6.199, 7.81, 19.534], [0.644, 3.569, 8.842], [4.739, 2.2, 7.687], [10.146, 8.079, 6.56], [4.772, 8.794, 6.949], [8.574, 5.361, 11.811], [6.522, 4.073, 8.022], [7.016, 1.912, 6.41], [3.622, 9.763, 9.127], [6.17, 6.789, 8.069], [7.094, 2.051, 11.422], [5.922, 2.996, 6.931], [5.887, 7.631, 6.696], [7.044, 0.818, 10.373], [8.675, 8.676, 7.043], [1.51, 0.648, 13.445], [8.685, 10.321, 7.092], [0.981, 2.184, 11.06], [0.257, 4.085, 6.235], [2.465, 3.141, 6.859], [9.374, 5.478, 13.276], [2.119, 8.528, 7.378], [7.323, 1.287, 8.858], [10.026, 3.853, 7.688], [3.101, 0.407, 6.791], [5.366, 3.873, 5.671], [3.822, 5.003, 10.982], [0.922, 7.451, 7.44], [8.38, 2.651, 12.202], [7.405, 9.111, 15.981], [9.201, 5.213, 8.088], [3.402, 7.605, 12.256], [5.126, 5.294, 10.05], [3.167, 1.871, 7.539], [7.318, 8.254, 6.206], [9.146, 2.754, 23.354], [7.791, 9.758, 24.815], [2.54, 6.253, 24.825], [7.79, 6.253, 24.816], [9.158, 6.252, 23.348], [6.489, 4.501, 24.454], [9.158, 9.755, 23.346], [1.13, 5.816, 20.075], [6.312, 2.768, 17.74], [1.111, 10.446, 19.846], [1.244, 8.003, 24.455], [6.495, 8.004, 24.446], [2.598, 8.435, 15.972], [7.732, 1.018, 22.865], [5.341, 2.756, 24.883], [-0.256, 2.702, 19.247], [7.773, 8.207, 20.742], [2.482, 4.496, 22.874], [3.575, 9.768, 21.213], [1.236, 1.006, 24.462], [8.223, 1.155, 15.756], [8.346, 9.02, 18.799], [3.424, 6.258, 21.187], [3.649, 2.34, 14.119], [3.873, 7.582, 17.213], [0.088, 2.754, 24.884], [5.011, 4.501, 23.07], [5.0, 9.647, 19.687], [2.555, 4.439, 20.76], [3.906, 6.254, 23.352], [-0.238, 4.501, 23.072], [5.35, 6.259, 24.874], [8.983, 1.066, 19.196], [9.061, 2.738, 21.149], [2.494, 8.006, 22.87], [5.01, 1.008, 23.07], [3.894, 2.755, 23.361], [1.302, 2.771, 20.477], [2.522, 1.033, 20.718], [3.491, 3.992, 18.97], [5.351, 9.752, 24.876], [7.569, 5.406, 15.149], [5.021, 8.005, 23.058], [6.557, 2.649, 20.939], [6.489, 1.006, 24.453], [3.87, 1.025, 19.294], [3.905, 9.755, 23.354], [-0.326, 9.951, 18.548], [2.532, 2.757, 24.843], [7.036, 7.927, 17.621], [7.733, 4.495, 22.866], [7.77, 4.411, 20.672], [0.099, 6.257, 24.879], [0.282, 7.928, 18.934], [2.54, 9.757, 24.826], [3.776, 2.812, 21.247], [-0.238, 1.008, 23.071], [2.481, 1.017, 22.875], [5.259, 2.716, 19.422], [9.132, 4.343, 19.09], [1.237, 4.501, 24.461], [7.782, 2.756, 24.834], [2.927, 5.842, 17.241], [-0.227, 8.004, 23.062], [8.557, 6.304, 21.114], [7.746, 8.006, 22.861], [7.682, 0.915, 20.761], [-0.229, 6.023, 18.284], [9.017, 9.76, 21.246], [0.098, 9.751, 24.877], [0.214, 1.571, 17.588], [3.04, 3.18, 16.533], [5.63, 6.632, 16.869], [10.096, 1.825, 15.601], [4.438, 8.542, 11.404], [8.042, 3.258, 13.662], [4.045, 7.052, 13.613], [4.367, 4.489, 12.41], [7.057, 9.475, 14.045], [6.772, 4.729, 17.09], [9.334, 3.785, 15.87], [0.273, 6.565, 16.414], [8.318, 6.388, 17.782], [1.003, 4.219, 18.007], [6.572, 0.745, 17.042], [6.269, 4.674, 19.435], [0.006, 9.577, 16.56], [4.962, 1.293, 15.965], [2.132, 8.573, 12.676], [2.023, 2.68, 12.937], [6.423, 9.736, 21.165], [1.96, 7.744, 20.529], [5.677, 5.614, 13.72], [0.571, 3.264, 14.122], [0.733, 8.17, 15.346]]}, "run_times": ["melt and quench of 2 cells with the learned potential PET-MAD, 64 runs (167 atoms): 2,198 to 5,566 s each on 4 vCPUs (AMD EPYC, Intel Xeon).", "r²SCAN relaxation, 126 runs (167 atoms): 464 to 2,508 s each on 16 vCPUs (AMD EPYC, Intel Xeon).", "HSE06 single point, 4 runs (167 atoms): 649 to 1,400 s each on 16 vCPUs (AMD EPYC, Intel Xeon)."]}